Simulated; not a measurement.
{"formula": "BaSc2Si3O10", "space_group": "P2_1/m", "property": "point defect", "of": {"defect": "Ba on Sc's site"}, "method": {"name": "r²SCAN supercell at one k-point, searched from several starting structures in PBEsol, relaxed in VASP, given its energies by single points in our DFT code, corrected for its size, and set against HSE06's band edges", "program": "VASP 6.6.1 for the supercells' structures, with our DFT code for their energies, our DFT code for the band edges and the permittivity, and pydefect 0.10.1 for the correction", "known_error": "This sort of defect wasn't checked systematically, but donors' levels deeper than 0.1 eV were 0.4 eV from measured ones on average, and anion vacancies' 0.6 eV, and localised holes were up to 0.8 eV too deep; formation energies were 0.5 eV off for Schottky and Frenkel pairs, nearly all in halides, and a like calculation of neutral oxygen vacancies was 0.8 eV off. All those tests but the oxygen vacancies' had VASP's energies for the supercells, and not our DFT code's. The cells weren't relaxed again in our DFT code, which would usually change the energies only slightly. A capture's relaxation and emission peak are more sensitive to that."}, "notes": ["Charges from +1 to −1 were calculated, in a supercell of 96 atoms whose images lie 9.6 Å apart. There, at one mean-value k-point, away from Γ, VASP relaxed ten defect structures with PBEsol, and then, with r²SCAN, the best at each charge that the defect held. A relaxation stops, often at its first step in the second functional, once it is predicted to gain under 4 meV more in the first or 8 meV in the second, and that gain is counted. One that runs out of steps may have up to 50 meV left. The size correction (after Kumagai and Oba) uses a static permittivity of 9.6 to 10.5 by axis.", "The remaining notes are on the crystal's structure and ground state.", "The gap in r²SCAN is typically 20 to 30% too narrow, by our tests."], "caution": "Some of these results are doubtful; see the notes after them.", "values": {"host_band_gap_eV": 6.84, "stable_charges": [0, -1], "further_charges_may_be_stable": true, "transition_levels": [{"charges": "0/-1", "above_valence_band_eV": 1.6, "below_conduction_band_eV": 5.23, "kind": "hole localised at the defect"}], "formation_energy_with_fermi_level_at_valence_band_top_eV": {"+1": null, "0": 2.91, "-1": 4.51}, "formation_energy_with_fermi_level_in_mid_gap_eV": 1.1, "growth_for_these_energies": {"favours_the_defect": "most", "chemical_potentials_from_elements_at_0_K_eV": {"Ba": -5.72, "Sc": -7.99}, "in_equilibrium_with": ["O₂ gas at 1000 K and 1 bar", "solid BaSiO₃ from the Materials Project"]}, "opposite_growth": {"chemical_potentials_from_elements_at_0_K_eV": {"Ba": -2.49, "Sc": -2.68}, "in_equilibrium_with": ["elemental Si", "solid BaSc₄Si₅O₁₇ (structure by analogy)", "solid Sc₂O₃ from the Materials Project"], "adds_to_formation_energy_eV": 2.08}, "unpaired_electrons": {"0": 1, "-1": 0}, "capture_of_a_carrier": {"charge_before": 0, "captures": "electron", "zero_phonon_line_eV": 5.23, "relaxation_energy_eV": 1.45, "mean_phonon_energy_meV": 75, "huang_rhys_factor": 19.2, "classical_barrier_to_nonradiative_capture_eV": 2.48, "emission_peak_if_radiative_eV": 3.79, "emission_width_at_300_K_eV": 0.82}}, "structure": {"cell": {"a": 5.281, "b": 11.948, "c": 6.602, "beta": 107.19}, "sites": [["Ba", "2e", 0.2396, 0.25, 0.4758], ["Sc", "4f", 0.1518, 0.6018, 0.1777], ["Si", "2e", 0.427, 0.25, 0.0121], ["Si", "4f", 0.3028, 0.5537, 0.7104], ["O", "2e", 0.1238, 0.25, 0.8614], ["O", "2e", 0.6539, 0.25, 0.8928], ["O", "4f", 0.102, 0.5424, 0.8577], ["O", "4f", 0.1482, 0.6116, 0.4865], ["O", "4f", 0.4566, 0.0608, 0.6989], ["O", "4f", 0.4587, 0.1424, 0.1686]], "relaxed_in": "r²SCAN", "starting_structure": "a measured one from the Crystallography Open Database"}, "ground_state": {"method": "r²SCAN", "program": "our DFT code", "energy_above_hull_meV_per_atom": 0, "magnetic_order": "none"}, "notes_on_the_results": {"notes": ["Aligned by the mean electrostatic potential, HSE06's valence-band top lies 0.78 eV below r²SCAN's, and its conduction-band bottom 0.59 eV above r²SCAN's, whose gap is 5.46 eV with the supercell's settings. Unless it is said below, a deep level stays put while those edges move, so its depth changes by that edge's shift.", "The formation energies and levels are from single points in our DFT code with r²SCAN, at the same k-point, on the structures that VASP relaxed: the perfect cell's and the defect's at charges of +1, 0 and −1, and also as the trapped hole distorts it. The elements' energies are our DFT code's too, as the chemical potentials are. The structures, the spins, the orbitals that decide which states count and the relaxation that follows a capture are VASP's. So are r²SCAN's own gap and band edges above, and the energy by which the perfect crystal traps a carrier, which therefore compares only roughly with the energies here.", "At the level (0/−1) the hole is localised on a single O (one with 1 Ba, 1 Sc and 1 Si neighbours). Its energy is taken from the orbital that it empties, in the distorted cell with that orbital filled, since r²SCAN would spread it out, and moves with the valence-band top from r²SCAN to HSE06. It isn't known whether the defect can turn positive, since no starting structure put a second hole into the first one's distortion.", "At a charge of −1, it has 6 O at 2.48 to 2.65 Å, where Sc had 6 O at 2.05 to 2.26 Å. At a charge of 0 the defect has the localised hole. 67% of its orbital is on one O, with 18% on another O nearby. The first O's bond to Si, of 1.59 Å, lengthens by 0.07 Å, its bond to Sc, of 2.04 Å, lengthens by 0.16 Å, and its bond to Ba, of 2.81 Å, lengthens by 0.14 Å. The O moves 0.18 Å out of the plane of those three. Farther out, two O at 2.56 to 4.82 Å move most, by 0.36 to 0.39 Å.", "At a charge of +1 it or the atoms near it can rearrange, but the best such structure that was found didn't come out stable: it has 7 O at 2.45 to 2.79 Å, where Sc had 6 O at 2.05 to 2.26 Å, and lies 0.5 Å off the site, and one O atom has moved 1.1 Å off its site, and two O have formed a bond of 1.52 Å.", "At a charge of 0 the defect can capture an electron from the conduction-band bottom, which frees 5.23 eV. The atoms then move, by 4.4 amu^½ Å in mass-weighted distance, and give 1.45 eV to phonons, so the emission peaks at 3.79 eV. Of that relaxation, 0.33 eV is the correction for the cell's size, mostly for the ions' polarisation beyond it. The motion and its forces are only those within the cell. By the forces that set off that motion, the phonons' mean energy is 75 meV, and so the Huang–Rhys factor is 19. That makes the band 0.78 eV wide at half its height in the cold, and 0.82 eV at 300 K. The two states' parabolas cross 2.5 eV up, which is the classical barrier to capture without light. Any error in HSE06's gap passes into these energies. Stiff modes rule the phonons' mean energy, so the Huang–Rhys factor is a lower bound. The electron is taken from its band's edge, though by this method it first traps itself in this crystal, by 0.98 eV, which would lower the zero-phonon line by as much. In our tests in GaN, this method's emission peaks were 0.15 to 0.9 eV too low.", "By this method a hole also traps itself in the perfect crystal, by 0.95 eV, so no more than the rest of its depth binds it to the defect.", "O₂ is taken as no richer than at 1000 K and 1 bar, and all else is at 0 K. With the Fermi level less than 2.32 eV below the conduction-band bottom its energy is below zero, so it would form until it had pushed the Fermi level back. The supercell's shape and volume were held, and the strain around this Ba reaches its images, so the formation energies may be too high or too low.", "Only the nearest neighbours are listed, so longer bonds may be left out. HSE06 often makes so wide a gap too narrow, by a few tenths of an eV or, in the widest, by over 2 eV, so levels may lie further from one edge or both than is given, and one just inside the true gap may be missed. The edges' error also passes into the formation energies of charged states, and of those with a shallow or localised carrier.", "With two or more holes, this defect may have a lower structure than the search found, since two O atoms can then bond, and not every pair was tried. So the values that this is likeliest to change aren't given, and the others are for the structures that were found."]}, "run_times": {"this_property": ["Our DFT code, r²SCAN single point (32 atoms, 24 k-points): 22 s on 4 vCPUs (AMD EPYC).", "Our DFT code, HSE06 single point with band energies (32 atoms, 12 k-points, bands at 3 k-points): 1.8 min on 16 vCPUs (AMD EPYC).", "Our DFT code, r²SCAN single point with band energies (32 atoms, 48 k-points, bands at 4 k-points): 25 s on 16 vCPUs (AMD EPYC).", "Our DFT code, r²SCAN DFPT Γ-point phonons, permittivity and Born charges with their ground state (32 atoms, 24 k-points, further k-points of its own for the field's response): 81 s on 16 vCPUs (AMD EPYC).", "pydefect, finite-size charge corrections, 19 runs: 2 to 4 s each on 4 vCPUs, summing to 45 s.", "Our DFT code, r²SCAN single point, 5 runs (96 atoms, 1 k-point): from 32 s to 1.7 min (spin-polarised) on 4 vCPUs (Intel Xeon), summing to 5.5 min.", "Our DFT code, r²SCAN single point with band energies (32 atoms, 48 k-points, bands at 13 k-points): 84 s on 4 vCPUs (Intel Xeon).", "Its runs, timed or not, include those on the perfect crystal, and any on an element, but not those behind its hull of competing phases."]}}